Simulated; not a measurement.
{"formula": "Mg14CrAl", "space_group": "P-6m2", "property": "Bader charges", "method": {"name": "r²SCAN, with Bader's analysis of the density", "program": "our DFT code", "known_error": "In our tests on over 100 crystals, our DFT code's and VASP's mean charges of an element differed by 0.01 e in the median, and by about 0.3 e at most, in perchlorates, where our DFT code's match a calculation with all the electrons."}, "notes": ["Sites are numbered by element in the order of the structure's list, and are given only where an element's atoms differ by 0.05 e or more.", "A range is over the atoms of one site, which the magnetic order or its distortion makes unlike.", "A Bader charge is not an oxidation state: in a salt it's usually smaller, and in an alloy it also counts how the atoms share the space.", "Our own script averages the atoms' charges, and gives any maximum of the density on a bond between two like atoms of a non-metal or metalloid to those atoms.", "Electrons between the atoms, as in an electride, count as an atom's unless the density has a maximum there.", "The remaining notes are on the crystal's structure and ground state.", "r²SCAN puts the magnetic metals Cr, Fe and Co too low in energy beside many of their compounds, so one that has been made can seem unstable, most of all where that element is among its competing phases.", "r²SCAN can give a metal moments that are too large, or that the real one lacks, and can choose the wrong order."], "caution": "The crystal's structure or ground state is in some doubt; see the notes after the results.", "values": {"mean_charges_e": {"Mg": 0.62, "Cr": -3.86, "Al": -3.24}, "charges_of_unlike_sites_e": {"Mg1": -1.76, "Mg2": {"from": 0.96, "to": 1.02}, "Mg3": 1.02, "Mg4": 1.03}, "mean_basin_volumes_Å3": {"Mg": 15.7, "Cr": 57.4, "Al": 51.7}, "electrons_outside_the_atoms_per_formula_unit": 1.55}, "structure": {"cell": {"a": 6.272, "c": 10.107}, "sites": [["Mg", "2g", 0, 0, 0.2498], ["Mg", "3j", 0.833, 0.167, 0], ["Mg", "3k", 0.834, 0.166, 0.5], ["Mg", "6n", 0.4967, 0.5033, 0.25], ["Cr", "1c", "1/3", "2/3", 0], ["Al", "1d", "1/3", "2/3", 0.5]], "relaxed_in": "r²SCAN", "starting_structure": "a calculated one from the Alexandria database"}, "ground_state": {"method": "r²SCAN", "program": "our DFT code", "energy_above_hull_meV_per_atom": 69, "magnetic_order": "antiferromagnetic"}, "notes_on_the_results": {"notes": ["The density has maxima away from the nuclei, whose 1.55 electrons per formula unit belong to no atom.", "The basins leave out 4% of the cell, where the density is under 0.001 electrons per bohr³ or belongs to no atom.", "The remaining notes are on the crystal's structure and ground state.", "A non-collinear magnetic order, of which none was calculated, is likely to be lower.", "In its magnetic order, a distortion strains the crystal by up to 0.2%, which is averaged out in the structure that is given."]}, "run_times": {"this_property": ["Our DFT code, r²SCAN single point with Bader charges (32 atoms, 320 k-points, spin-polarised): 8.5 min on 16 vCPUs (Intel Xeon)."]}}